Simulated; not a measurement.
{"step": "CH2NH2* → CH2NH* + H*", "face": "tetragonal MoSi₂(112)", "about": "Part of a network of reactions for the thermal atomic layer deposition of MoSi2 on itself. The slab was cut from the crystal at rev-vdW-DF2's lattice (a = 3.215, c = 7.867 Å), and is 8.3 Å thick, with its lowest 57% of atoms held and Si outermost. In rev-vdW-DF2 it had the lowest surface energy of 19 endings of 9 low-index faces that aren't polar, each in its smallest cell, at chemical potentials midway between those of the film's equilibria with its two neighbouring solids. In rev-vdW-DF2's tests of this slab with Cl, CO and an adatom, a finer k-mesh than the energies' moved an energy of adsorption by up to 0.02 eV (1.8%), a wider cell (where the site was the same) by 0.03 eV (2.3%), and more held layers by 0.09 eV (7.4%), where the percentages are of those energies' mean size. Its outer atoms shift off their symmetric places, in patterns that lie within 0.02 eV a cell of one another. The film is taken to be this form of the crystal, though it may grow in another, or be amorphous.", "method": "Plane-wave PAW DFT in our DFT code. rev-vdW-DF2 made the structures and vibrations, from starts that learned potentials proposed, and r²SCAN+rVV10, optB88-vdW and RPBE are single points on those structures. optB88-vdW is close kin to rev-vdW-DF2, so their agreement shows little, and RPBE has no dispersion, so it binds large fragments too weakly. A star marks what is adsorbed. Each fragment is alone in its cell on a clean face, where a film that grows is crowded and rough. Energies are electronic, with no zero-point energy unless they say so. The slab is Mo24Si60, with its lowest 48 atoms held, in a cell of 1.24 nm² by 25 Å, with a dipole correction. Its k-mesh is 2×2 shifted for structures and 3×3 for energies, which are extrapolated from a Gaussian smearing of 0.2 eV. Each energy had a search for lower electronic states. rev-vdW-DF2's also tested for a magnet, and the other methods have spin only where it found one. Wavenumbers are with the slab held still, so by the reduced mass the stretch of a bond to one of its atoms is too low, by up to about half where that atom is much the lighter. Reactants and products are each at their lowest found, and apart, from runs that aren't among those timed here. Atoms count as bonded within 1.22 times the sum of their covalent radii plus 0.1 Å, and hollows of different stacking aren't told apart.", "search": "The learned potential PET-MAD began 18 scans and 40 guesses with the bonds half made, and refined the lowest, which it also tried at 24 other places. Another learned potential climbed from 32 copies of the lowest tops. DFT tried 4 of the lowest paths, and a lower one may exist. Moves between sites and conformers are taken to be faster than the step. One calculator jumped between all these structures, which is the likely cause of any warning on its trajectory's energy.", "known_errors": ["Against 15 barriers of small molecules on Ru, Rh, Ir and NiAl, derived from measurements (three are those of functionals that match molecular beams, one of them RPBE), the mean absolute error was 0.41 eV (46% of the mean size) in rev-vdW-DF2, 0.50 (55%) in r²SCAN+rVV10, 0.35 (39%) in optB88-vdW and 0.16 (18%) in RPBE. On average rev-vdW-DF2 put the 7 from the gas 0.56 eV (77%) too low, the 5 splittings on the surface 0.29 eV (31%) too low and the 3 recombinations 0.28 eV (22%) too high. In rev-vdW-DF2, 29 differences between them of over 0.2 eV (0.87 on average) were 58% off, and 86% had the right sign. So rev-vdW-DF2 missed our pass mark (0.2 eV and 25%, with differences under 50% off and 85% right in sign). RPBE met it. Trends between faces are barely tested. No measured case had a halogen, a precursor or a large ligand, or was on Mo or a silicide.", "A random 162 steps were searched again on PET-MAD alone, about three times as hard and from another seed. In rev-vdW-DF2 its top was over 0.1 eV lower (about 14% of a typical barrier) in 24, and that much higher in 11. Only 10 of the lower ones were converged saddles that lead to the products, and those were at most 0.5 eV lower.", "As a test of the program alone, VASP made r²SCAN+rVV10 single points on the same structures for 1099 steps of smaller fragments without spin. Its barriers differed from our DFT code's by a mean 0.004 eV (0.6% of their mean size), and by at most 0.03."], "outcome": "The top is a saddle that was converged on DFT's forces, with a negative curvature along its mode. DFT relaxations from its two sides gave the structures before and after it. Those could stop at 0.05 eV/Å, so either may be a shelf and no true minimum.", "top_above_the_reactants_eV": {"rev-vdW-DF2": 1.04, "r²SCAN+rVV10": 1.05, "optB88-vdW": 1.1, "RPBE": 1.28, "range": "0.24 eV, 21% of their mean size (0.06 eV without RPBE)"}, "reaction_energy_eV": {"rev-vdW-DF2": -0.22, "r²SCAN+rVV10": -0.32, "optB88-vdW": -0.29, "RPBE": -0.16, "range": "0.16 eV, 65% of their mean size (0.10 eV without RPBE)", "signs": "agree"}, "rates": {"about": "By transition-state theory, at kT/h over the highest in free energy of the top and the two sides, with no tunnelling, diffusion or count of equivalent paths. Where two fragments meet, a constant is per site, and is to be multiplied by both coverages. The adsorbate's atoms vibrate harmonically on a rigid slab, with imaginary modes and those under 50 cm⁻¹ raised to that, which understates the entropy of what is loosely bound.", "°C": [200, 300, 400], "forward": {"rev-vdW-DF2_zero_point_change_to_the_top_eV": -0.21, "rev-vdW-DF2_prefactor_over_the_top_at_300_°C_per_s": "2.5e+12", "log10_rate_constant_per_s": {"rev-vdW-DF2": [3.5, 5.1, 6.2], "r²SCAN+rVV10": [3.3, 5.0, 6.1], "optB88-vdW": [2.9, 4.6, 5.8], "RPBE": [0.9, 3.0, 4.4], "range": [2.6, 2.1, 1.8], "range_without_RPBE": [0.6, 0.5, 0.4]}}, "backward": {"rev-vdW-DF2_zero_point_change_to_the_top_eV": -0.06, "rev-vdW-DF2_prefactor_over_the_top_at_300_°C_per_s": "3.4e+12", "log10_rate_constant_per_s": {"rev-vdW-DF2": [-0.4, 1.9, 3.5], "r²SCAN+rVV10": [-1.5, 1.0, 2.7], "optB88-vdW": [-1.7, 0.8, 2.6], "RPBE": [-2.2, 0.4, 2.2], "range": [1.8, 1.5, 1.3], "range_without_RPBE": [1.3, 1.1, 0.9]}}}, "in_rev-vdW-DF2": {"apart": {"CH2NH2*": "C to 1 Si; N to 1 Si", "CH2NH*": "C to 1 Si; N to 1 Si", "H*": "H to 1 Si"}, "along_the_path": {"before": {"eV_against_the_top_on_the_structures_mesh": -0.86, "parting_N4–H6_Å": 1.03, "bonded": "C to 1 Si; N to 1 Si"}, "top": {"eV_against_the_top_on_the_structures_mesh": 0.0, "parting_N4–H6_Å": 1.48, "bonded": "C to 1 Si; N to 1 Si"}, "after": {"eV_against_the_top_on_the_structures_mesh": -0.8, "parting_N4–H6_Å": 3.21, "bonded": "C to 1 Si; N to 1 Si; H to 1 Mo"}}, "at_the_top": {"bonds_to_the_slab_Å": {"C1–Si(s)": [1.93], "N4–Si(s)": [1.86]}, "own_bonds_Å": {"C1–H2": 1.1, "C1–H3": 1.1, "C1–N4": 1.48, "N4–H5": 1.03}, "bader_charge_e": -1.19, "bader_charges_e": {"C1": -0.3, "H2": 0.03, "H3": 0.03, "N4": -1.32, "H5": 0.37, "H6": 0.01}, "work_function_eV": {"clean": 4.58, "with_it": 4.19}, "largest_move_of_a_slab_atom_Å": 0.75, "wavenumbers_cm-1": "1237i 179 266 337 467 509 656 724 954 974 1036 1069 1128 1241 1400 2945 3013 3321", "structure_Å": "C1 0.00 0.00 1.66; H2 -0.78 -0.61 2.14; H3 0.50 0.64 2.40; N4 0.99 -0.81 0.93; H5 1.83 -1.07 1.45; H6 1.46 0.29 0.05; Si(s) -0.63 0.96 0.11; Si(s) 0.32 -1.99 -0.35"}}, "doubts": ["Some of these results are doubtful; see the notes after them."], "notes_on_the_results": {"doubts": ["The top moves distant atoms of the slab by up to 0.45 Å, so its energy may include a change of the face itself."]}, "run_times": ["a search for a fragment's poses with the learned potential PET-MAD (90 atoms): 203 s on 16 vCPUs (AMD EPYC).", "a search for a step's saddles with the learned potential PET-MAD (90 atoms): 1,218 s on 16 vCPUs (AMD EPYC).", "rev-vdW-DF2 search for a saddle and its ends in our DFT code, with the learned potential PET-MAD choosing the steps, 2 runs (90 atoms): 469 to 1,126 s each on 16 vCPUs (AMD EPYC).", "rev-vdW-DF2 relaxation of a slab in our DFT code (84 atoms): 23 s on 16 vCPUs (AMD EPYC).", "rev-vdW-DF2 single point on a slab in our DFT code, with a search for lower electronic states, 3 runs (84 to 90 atoms): 16 to 306 s each on 16 vCPUs (AMD EPYC).", "r²SCAN+rVV10 single point on a slab in our DFT code, with a search for lower electronic states, 2 runs (84 to 90 atoms): 92 to 168 s each on 16 vCPUs (AMD EPYC).", "optB88-vdW single point on a slab in our DFT code, with a search for lower electronic states, 2 runs (84 to 90 atoms): 29 to 59 s each on 16 vCPUs (AMD EPYC).", "RPBE single point on a slab in our DFT code, with a search for lower electronic states, 2 runs (84 to 90 atoms): 41 to 42 s each on 16 vCPUs (AMD EPYC).", "searches for saddles and their ends with a learned potential, and not DFT (90 atoms): 22 s on one shared H100.", "rev-vdW-DF2 force constants of an adsorbate by finite differences in our DFT code (90 atoms): 597 s on 16 vCPUs (AMD EPYC)."]}